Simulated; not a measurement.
{"formula": "Cs2Li2NpSe4", "space_group": "C2/m", "property": "magnetic ordering temperature, exchange couplings and magnons", "method": {"name": "r²SCAN linear response, with a classical Monte Carlo", "program": "The DFT code and UppASD 6.0.2", "known_error": "Our tests had too few crystals with such spins to give its error."}, "notes": ["These values belong to the calculated collinear order, which may well not be the real one, and another order would have others.", "The spins are turned slightly, with all the electrons free to relax, and the energy is mapped on E = −Σ J e·e over pairs of unit vectors, so a positive J favours parallel spins.", "The response is on a k-mesh of 48 points, with 192 empty bands and a smearing of 0.05 eV.", "The Curie–Weiss temperature is much rougher than an ordering temperature, and can have the wrong sign where couplings compete.", "With the same couplings, quantum spins S would have mean-field and Curie–Weiss temperatures (S + 1)/S times as large as these classical ones.", "The remaining notes are on the crystal's structure and ground state.", "A partly filled 5f shell has several states in r²SCAN, and a calculation can end in one that is up to 0.1 eV per atom above the lowest, with another gap and another ranking of the magnetic orders.", "The ground state's moments on neptunium are the spins alone, without the orbital moments that spin–orbit coupling brings. The real moments on neptunium, and their order, may be quite different, or they may vanish.", "r²SCAN puts the filled 5f levels of neptunium too high and the empty ones too low, so the real gap may be much wider than r²SCAN's.", "With spin–orbit coupling a gap in r²SCAN+rVV10 is usually too narrow, so it needn't be nearer the real one than the gap without.", "r²SCAN+rVV10 can choose the wrong magnetic order, or give one to a crystal that really has none."], "caution": "Some of these results are doubtful; see the notes after them.", "values": {"neel_temperature_K": null}, "structure": {"cell": {"a": 15.595, "b": 4.297, "c": 8.198, "beta": 108.74}, "sites": [["Cs", "4i", 0.1391, 0, 0.5624], ["Li", "4i", 0.3191, 0, 0.0147], ["Np", "2a", 0, 0, 0], ["Se", "4i", 0.1896, 0, 0.1528], ["Se", "4i", 0.4826, 0, 0.2206]], "relaxed_in": "r²SCAN+rVV10", "starting_structure": "a calculated one from the Alexandria database"}, "ground_state": {"method": "r²SCAN+rVV10", "program": "dft", "energy_above_hull_meV_per_atom": 0, "magnetic_order": "antiferromagnetic"}, "notes_on_the_results": {"notes": ["Because of the f moments of Np, none of the figures below is given as a value.", "In this calculation it is an insulator. Its spins are Np 3.00 μB, with what they induce around them. Spin–orbit coupling is left out, and the functional describes the f moments of Np badly, so what follows may be far from the truth.", "The chief couplings in meV, each with the first atom's number of such neighbours and how their spins lie: Np–Np +2.31 (2 at 4.30 Å, opposed), −0.07 (4 at 8.09 Å, half opposed), −0.05 (2 at 8.20 Å, opposed), −0.33 (2 at 8.59 Å, parallel).", "All of one atom's couplings add up to: Np −5.08 meV. In such a sum each counts as positive where it favours this order. The model fades them out between 7 and 14 Å, and each sum is of the faded ones, though the chief couplings are given whole. In the model, parallel spins lie 4.4 meV per spin below this order, with the structure held.", "Cooled in UppASD, the model ends in another collinear order, 4.7 meV per spin below this order. In that state the Np–Np pairs at 4.30 Å that are opposed in this order have a mean cosine of +1.00, and the Np–Np pairs at 8.09 Å that are parallel in this order have a mean cosine of −1.00.", "In a classical Monte Carlo (UppASD) the cooled state orders at 5.2 K, against 17 K in mean field. That state isn't the collinear order that was calculated. Couplings from small turns may not hold so far from the calculated order, so they suggest only that turning some spins would lower it. The Curie–Weiss temperature is +14 K for these classical spins.", "In our tests this response put near neighbours' couplings up to about 4 meV too far in favour of the order that it started from. With couplings as weak as these, that can decide whether the order is stable, and raise its temperature and its magnons' energies and speeds."]}, "run_times": {"this_property": ["r²SCAN single point (18 atoms, 36 k-points, spin-polarised, light settings): 94 s on 16 vCPUs (Intel Xeon).", "r²SCAN single point with exchange couplings (18 atoms, 48 k-points, spin-polarised): 7.1 min on 32 vCPUs (Intel Xeon).", "UppASD, classical Heisenberg Monte Carlo temperature scan with the model's ground state (2 spins and 40 couplings per cell, supercells of some thousands of spins): 25 s on 16 vCPUs (Intel Xeon).", "Together these used 4.3 vCPU-hours."]}}